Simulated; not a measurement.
{"formula": "YFeIrO6", "space_group": "P-31c", "property": "Mössbauer parameters", "of": {"nucleus": "193Ir"}, "method": {"name": "r²SCAN", "program": "dft", "known_error": "These runs use the DFT code's usual PAW data, as the ground state did."}, "notes": ["The hyperfine field rests on the calculated magnetic order, leaves out its orbital and dipolar parts, which can be as large, and isn't given as a value. It has hardly been tested at this nucleus, and may be several times off.", "Spin–orbit coupling is left out, which can move the gradients at and beside Ir. In our tests it moved some heavy elements' by next to nothing, and Bi's in Bi₂Se₃ by over half.", "The gradients are those of the magnetic state, whose order, uneven filling of the orbitals or slight distortion can give a site a gradient or an asymmetry that the structure's symmetry forbids.", "The gradient at Ir depends on how its open d shell is filled, which spin–orbit coupling, left out here, can change. In our tests on four salts of Fe with nearly degenerate d orbitals, the splittings were mostly 1.6 to 3 times too large.", "The remaining notes are on the crystal's structure and ground state.", "The magnetic orders were compared without spin–orbit coupling, which is strong on Ir, and can change which is lowest.", "r²SCAN+U can choose the wrong magnetic order, or give one to a crystal that really has none."], "caution": "The crystal's structure or ground state is in some doubt; see the notes after the results.", "values": {"sites": {"Ir": {"isomer_shift_mm_per_s": 0.67, "quadrupole_splitting_mm_per_s": 0.53, "Vzz_1e21_V_per_m2": 3.46, "asymmetry": 0, "Vzz_axis": "along c", "contact_hyperfine_field_T": null}}}, "structure": {"cell": {"a": 5.292, "c": 8.571}, "sites": [["Y", "2c", "1/3", "2/3", 0.25], ["Fe", "2b", 0, 0, 0], ["Ir", "2d", "2/3", "1/3", 0.25], ["O", "12i", 0.0434, 0.353, 0.6228]], "relaxed_in": "r²SCAN+U (U = 2.5 eV on Fe)", "starting_structure": "a calculated one from the Alexandria database"}, "ground_state": {"method": "r²SCAN+U", "program": "dft", "energy_above_hull_meV_per_atom": 168, "magnetic_order": "ferrimagnetic"}, "notes_on_the_results": {"notes": ["The parameters are for atoms at rest. Velocities are for the γ ray of 73 keV. They are calculated without the U, on the structure and in the magnetic order that r²SCAN+U gave. The splitting has the sign of eQVzz, for the ground level's tabulated quadrupole moment Q of +751 mb (Stone, IAEA, INDC(NDS)-0833, 2021).", "At Ir the calculation gives a contact hyperfine field of +97.1 T, counted as positive along the crystal's net spin moment.", "By Löwdin's projections in the DFT code, Ir's d orbitals hold 6.60 electrons, and dxy + dx²−y² − (dxz + dyz)/2 − dz² is +0.03, with z along the axis of Vzz. These counts move charge from anions to cations, so they compare only between sites with like neighbours, and to about 0.03 electron. A positive imbalance makes Vzz more positive, but uneven p orbitals, which aren't counted, often outweigh it.", "The isomer shift is against Ir metal, from the density at the nucleus by a straight line that is fitted to the measured shifts of 7 sites. So few sites make the known error itself unsure, and five of them are complex ions, which we calculated in salts of our own choice.", "The remaining notes are on the crystal's structure and ground state.", "The electrons with a U may settle in several states, and this is the lowest that a search found in this cell.", "The crystal has moments on Ir, which has no U, and in our tests on such compounds so narrow a gap in r²SCAN+U was typically a seventh of HSE06's."]}, "run_times": {"this_property": ["r²SCAN single point with electric field gradients (18 atoms, 245 k-points, spin-polarised): 1.7 min on 4 vCPUs (Intel Xeon).", "r²SCAN single point (18 atoms, 48 k-points, spin-polarised): 28 s on 4 vCPUs (AMD EPYC).", "r²SCAN single point, 2 runs (18 atoms, 245 k-points, spin-polarised): 17 to 24 s each on 16 vCPUs (AMD EPYC).", "Together these used 20 vCPU-minutes."]}}